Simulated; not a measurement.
{"subject": "Diffusion of one Ni adatom on Mo(110), with half a layer of O in threefold hollows (2×1)", "series": ["Adatoms on Mo(110), with half a layer of O in threefold hollows (2×1), in which the adatom changes"], "substrate": "The cell has Mo₆₄O₈ and one adatom, in 10.89 × 10.89 Å at 109°, and is 23.3 Å high. The slab was cut from the bulk crystal, with 4 atomic layers. The lowest 2 are held at the bulk's places. Its lattice constants are r²SCAN+rVV10's. The pattern of O is borrowed from W(110). The clean slab was relaxed in each semilocal method, also from one random shake, which found nothing lower by over 0.02 eV.", "method": {"r²SCAN+rVV10": "Plane-wave PAW in the DFT code, with a cutoff of 570 eV (the middle of a smooth one), 3 × 3 k-points centred on Γ, Gaussian smearing of 0.15 eV extrapolated to zero, and a dipole correction. Spin is collinear, with a free moment. Each site and saddle is converged to 0.03 eV/Å on DFT's own forces, and each saddle's DFT curvature along its path is negative or nearly zero, unless a doubt says otherwise. Forces had an SCF tolerance of 1e-6 eV an atom, which is looser than the default. Each energy had the default, and the program's search for lower electronic states.", "rev-vdW-DF2": "Converged in the same way in the same cell, with a cutoff of 510 eV. r²SCAN+rVV10's points didn't give its barriers, so it had a search of its own, from those paths.", "RPBE": "Converged in the same way in the same cell, with a cutoff of 510 eV. r²SCAN+rVV10's points didn't give its barriers, so it had a search of its own, from those paths.", "search": "The learned potential PET-MAD-S v1.6.0, corrected to this case's 45 r²SCAN+rVV10 points, proposed the structures. From 18 unlike places it found 5 sites and traced 15 paths between sites. Exchange with the surface's atoms isn't covered. Every energy here is DFT's, but which sites a saddle joins, and the stability of each point in other directions, rest on that corrected potential.", "left_out": "The energies have no zero-point or thermal part, and no spin–orbit coupling. The cell is neutral, and the surface has no defects but those named."}, "known_errors": ["Against 87 measured barriers on flat faces, mostly of metals, r²SCAN+rVV10's median error is 26% (0.08 eV), more often too high than too low, which misses our mark of 20%. Between cases that share an adatom or a substrate and differ by over 0.1 eV, it has the right order in 169 of 186 pairs, with a mean error of 47% of the mean difference. The measurements have errors too, and those of different laboratories sometimes differ severalfold. Only 9 of them aren't on metals (Ge(001), Si(001), TiO2(110), graphene), and there the median error is 31% (0.09 eV), or 26% in PBEsol.", "Against 26 measured adsorption energies of metal atoms, nearly all on metals, r²SCAN+rVV10's median error is 26% (0.53 eV; always guessing the measured median gives 15%), and it binds too strongly in 21. That misses our mark of 10%.", "A harder search from other starts, begun on another potential, was made for 19 random cases of this sort (4 slower ones, on the less symmetric faces above all, had not ended, and may do worse). It changed 1 of 18 barriers by over 0.03 eV (+0.12 eV), and 3 more had a value in only one of the searches. Rearranged structures are only met by chance, and it met one over 0.1 eV below the usual search's lowest in 4 of those cases. In one its lowest site was 0.1 eV (3%) lower.", "Thicker or wider slabs of this sort weren't tried with an adatom."], "meanings": "An adsorption energy is from the clean slab and the free atom, and is negative where the atom binds. A barrier for hopping is the highest saddle on the lowest route that was found from the adatom's lowest site to a copy of it, less that site's energy. A structure counts as rearranged, and not as a site, if an atom of the slab has left its place, or if the adatom lies over 2 Å below where it would touch the slab from above (by covalent radii).", "doubts": ["Some of these results are doubtful; see the notes after them."], "energies_eV": {"barrier for hopping, in the easiest direction": {"r²SCAN+rVV10": 0.614, "rev-vdW-DF2": 0.563, "RPBE": 0.527}, "barrier for hopping, in any other direction": {"r²SCAN+rVV10": 1.032, "rev-vdW-DF2": 1.511}, "adsorption energy": {"r²SCAN+rVV10": -3.614, "rev-vdW-DF2": -3.917, "RPBE": -3.161}}, "not_found": ["The barrier for hopping in any other direction isn't given in RPBE, as RPBE's lowest route misses r²SCAN+rVV10's saddle, though it converged that at 1.18 eV. That route's top lies 1.50 eV above the site."], "agreement_between_methods": ["The barrier for hopping spans 0.087 eV among these 3 methods, or 15% of their mean size.", "The adsorption energy spans 0.756 eV among these 3 methods, or 21% of their mean size.", "They agree on the sign of each energy that more than one of them gives."], "rates_per_second": {"about": "At 25, 100, 250 and 400 °C, for crossing one copy of that saddle from the site that its barrier counts from, by transition-state theory with no tunnelling or recrossing. Every method takes r²SCAN+rVV10's prefactors, which treat the adatom alone, on a held slab, as a quantum harmonic oscillator. The prefactors haven't been checked against measurements, and an error of 0.1 eV in a barrier changes a rate 49-fold at 25 °C and 5.6-fold at 400 °C.", "hopping, in the easiest direction": {"prefactor": "2.2e12, 2.2e12, 2.2e12, 2.2e12 (from vibrations of 2.2, 4.2 and 6.5 THz at the site, and 3.8 and 7.1 THz across the saddle)", "r²SCAN+rVV10": "9.4e1, 1.1e4, 2.7e6, 5.7e7", "rev-vdW-DF2": "6.8e2, 5.6e4, 8.4e6, 1.4e8", "RPBE": "2.8e3, 1.7e5, 1.9e7, 2.5e8", "fastest_over_slowest": "30, 15, 6.9, 4.5"}, "hopping, in any other direction": {"prefactor": "2.2e12, 2.2e12, 2.2e12, 2.2e12 (assumed to be that for hopping in the easiest direction, so these rates may be tenfold off or more)", "r²SCAN+rVV10": "8.1e-6, 2.6e-2, 2.6e2, 4.2e4", "rev-vdW-DF2": "6.4e-14, 8.8e-9, 6.2e-3, 1.1e1", "fastest_over_slowest": "1.2e8, 2.9e6, 4.1e4, 3.9e3"}}, "routes_in_r²SCAN+rVV10": {"barrier for hopping, in the easiest direction": "On the corrected potential the route has 1 move, of 2.7 Å, and advances by (0.9, -2.6) Å.", "barrier for hopping, in any other direction": "On the corrected potential the route has 4 moves, of 2.9, 0.7, 0.8 and 1.9 Å, and advances by (-4.5, -2.6) Å."}, "sites_and_saddles_in_r²SCAN+rVV10": {"lowest site": {"nearest_neighbours_A": "1 Mo at 2.36, 1 Mo at 2.43, 1 O at 2.61, 1 Mo at 2.62, 1 Mo at 2.80", "height_over_the_clean_slab's_outermost_atom_A": 0.59, "most_displaced_atom_of_the_slab": "O, by 0.10 Å", "adatom's_Bader_charge_e": -0.13, "adatom's_Hirshfeld_moment_muB": 0.0, "change_in_the_work_function_eV": -0.3, "atoms_around_the_adatom_A": "Ni 0.00 0.00 0.00; Mo 0.70 1.41 -1.76; Mo -1.06 -1.40 -1.68; O -2.51 -0.45 -0.55; Mo 1.57 -1.24 -1.70; Mo -1.90 1.20 -1.67; O 3.03 -0.39 -0.56; O 2.17 2.21 -0.55; O -1.59 -3.02 -0.57; Mo -0.14 -0.02 -3.94; O -3.35 2.16 -0.57; Mo 3.53 1.24 -1.70"}, "saddle of the hop in the easiest direction": {"energy_over_the_lowest_site_eV": 0.614, "nearest_neighbours_A": "1 Mo at 2.27, 1 Mo at 2.40", "height_over_the_clean_slab's_outermost_atom_A": 0.76, "most_displaced_atom_of_the_slab": "O, by 0.12 Å", "adatom's_Bader_charge_e": -0.06, "adatom's_Hirshfeld_moment_muB": 0.0, "change_in_the_work_function_eV": -0.34, "adatom's_rough_share_of_the_motion_along_the_path": 0.96, "atoms_around_the_adatom_A": "Ni 0.00 0.00 0.00; Mo 1.19 0.17 -1.92; Mo -1.52 0.03 -1.86; O -2.07 -1.64 -0.72; O 2.65 1.02 -0.73; Mo -0.57 -2.52 -1.84; O -2.94 0.99 -0.74; Mo 0.22 2.68 -1.89; Mo 2.03 -2.40 -1.91; O 3.48 -1.58 -0.75; O 1.65 3.55 -0.74; Mo -2.38 2.61 -1.86"}, "saddle of the hop in another direction": {"energy_over_the_lowest_site_eV": 1.032, "nearest_neighbours_A": "1 O at 1.84, 1 Mo at 2.33, 1 Mo at 2.42", "height_over_the_clean_slab's_outermost_atom_A": 0.73, "most_displaced_atom_of_the_slab": "O, by 0.78 Å", "adatom's_Bader_charge_e": 0.17, "adatom's_Hirshfeld_moment_muB": 0.0, "change_in_the_work_function_eV": -0.2, "adatom's_rough_share_of_the_motion_along_the_path": 0.42, "atoms_around_the_adatom_A": "Ni 0.00 0.00 0.00; O -1.69 -0.70 -0.22; Mo 0.29 -1.39 -1.85; Mo -0.61 1.31 -1.95; Mo 1.97 1.31 -1.85; O -2.02 2.16 -0.75; O -0.25 -3.01 -0.73; Mo -2.57 -1.25 -1.76; Mo 2.84 -1.24 -1.89; O 3.40 2.16 -0.69; Mo -3.45 1.30 -1.93"}}, "in_the_other_searches": {"rev-vdW-DF2": {"lowest site": {"nearest_neighbours_A": "1 Mo at 2.37, 1 Mo at 2.46, 1 Mo at 2.62, 1 O at 2.65, 1 Mo at 2.84", "size_of_the_adatom's_moment_muB": 0.0}, "saddle of the easiest hop": {"nearest_neighbours_A": "1 Mo at 2.29, 1 Mo at 2.43", "size_of_the_adatom's_moment_muB": 0.0}}, "RPBE": {"lowest site": {"nearest_neighbours_A": "1 Mo at 2.41, 1 Mo at 2.49, 1 Mo at 2.64", "size_of_the_adatom's_moment_muB": 0.0}, "saddle of the easiest hop": {"nearest_neighbours_A": "1 Mo at 2.32, 1 Mo at 2.47", "size_of_the_adatom's_moment_muB": 0.0}}}, "clean_surface": {"work_function_eV": {"r²SCAN+rVV10": 5.16, "rev-vdW-DF2": 5.37, "RPBE": 5.03}, "top_layer's_d_band_centre_from_the_Fermi_level_eV": {"r²SCAN+rVV10": {"Mo": -0.33}}}, "free_atom": {"moment_muB": {"r²SCAN+rVV10": 2.0, "rev-vdW-DF2": 2.0, "RPBE": 2.0}}, "notes_on_the_results": {"doubts": ["For the free atom, the program warned in rev-vdW-DF2 that it couldn't confirm the electronic state as the lowest."]}, "run_times": ["r²SCAN+rVV10 relaxation of a clean slab (72 atoms): 1,120 s on 16 vCPUs (AMD EPYC).", "search for sites and paths on the learned potential PET-MAD-S v1.6.0 (73 atoms): 538 s on 8 vCPUs (Intel Xeon).", "r²SCAN+rVV10 single points that steer the search in the DFT code, 15 runs (73 atoms): 15 to 31 s each on one H100.", "search for sites and paths on the learned potential PET-MAD-S v1.6.0, corrected to the DFT points so far, 12 runs (73 atoms): 163 to 734 s each on 8 vCPUs (AMD EPYC, Intel Xeon).", "r²SCAN+rVV10 points that settle a minimum, and its search for lower states, in the DFT code (73 atoms): 61 s on one H100.", "r²SCAN+rVV10 points that settle a saddle, and its search for lower states, in the DFT code, 4 runs (73 atoms): 76 to 104 s each on one H100.", "r²SCAN+rVV10 single point of a clean slab, with the search for lower states, in the DFT code (72 atoms): 972 s on 16 vCPUs (AMD EPYC).", "r²SCAN+rVV10 states of a free atom in the DFT code (1 atoms): 123 s on 8 vCPUs (AMD EPYC).", "r²SCAN+rVV10 single points for the adatom's vibrations in the DFT code, 2 runs (73 atoms): 26 to 29 s each on one H100.", "rev-vdW-DF2 relaxation of a clean slab, 2 runs (72 atoms): 62 to 429 s each on 16 vCPUs (AMD EPYC, Intel Xeon).", "rev-vdW-DF2 single point of a clean slab, with the search for lower states, in the DFT code (72 atoms): 368 s on 16 vCPUs (Intel Xeon).", "rev-vdW-DF2 states of a free atom in the DFT code (1 atoms): 324 s on 8 vCPUs (AMD EPYC).", "rev-vdW-DF2 points that settle a minimum, and its search for lower states, in the DFT code (73 atoms): 41 s on one H100.", "rev-vdW-DF2 points that settle a saddle, and its search for lower states, in the DFT code, 6 runs (73 atoms): 41 to 81 s each on one H100.", "rev-vdW-DF2 single points that steer the search in the DFT code, 4 runs (73 atoms): 16 to 21 s each on one H100.", "RPBE relaxation of a clean slab, 2 runs (72 atoms): 64 to 455 s each on 16 vCPUs (AMD EPYC, Intel Xeon).", "RPBE single point of a clean slab, with the search for lower states, in the DFT code (72 atoms): 380 s on 16 vCPUs (Intel Xeon).", "RPBE states of a free atom in the DFT code (1 atoms): 23 s on 8 vCPUs (AMD EPYC).", "RPBE points that settle a minimum, and its search for lower states, in the DFT code (73 atoms): 62 s on one H100.", "RPBE points that settle a saddle, and its search for lower states, in the DFT code, 6 runs (73 atoms): 31 to 79 s each on one H100.", "RPBE single points that steer the search in the DFT code, 4 runs (73 atoms): 11 to 25 s each on one H100."]}